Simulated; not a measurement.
{"fragment": "I", "formula": "I", "covered_by": "Ni*, 18 in the cell, or 15.6 a nm²", "face": "NiSi₂(111)", "about": "Part of a network of reactions for the thermal atomic layer deposition of NiSi2 on itself. The slab was cut from the crystal at rev-vdW-DF2's lattice (a = 5.437 Å), and is 10.9 Å thick, with its lowest 50% of atoms held and Si outermost. In rev-vdW-DF2 it had the lowest surface energy of 18 endings of 9 low-index faces that aren't polar, each in its smallest cell, at chemical potentials midway between those of the film's equilibria with its two neighbouring solids. In rev-vdW-DF2's tests of this slab with Cl, CO and an adatom, a finer k-mesh than the energies' moved an energy of adsorption by up to 0.02 eV (2.5%), a wider cell (where the site was the same) by 0.009 eV (1.1%), and more held layers by 0.01 eV (1.2%), where the percentages are of those energies' mean size.", "method": "Plane-wave PAW DFT in our DFT code. rev-vdW-DF2 made the structures and vibrations, from starts that learned potentials proposed, and r²SCAN+rVV10, optB88-vdW and RPBE are single points on those structures. optB88-vdW is close kin to rev-vdW-DF2, so their agreement shows little. RPBE has no dispersion, so it binds large fragments too weakly, to the slab and to each other. A star marks what is adsorbed. Energies are electronic, with no zero-point energy unless they say so. PET-MAD ran with D3 dispersion. The slab is Ni36Si72, with its lowest 54 atoms held, in a cell of 1.15 nm² by 27.5 Å, with a dipole correction. Its k-mesh is 2×2 shifted for structures and 3×3 shifted for energies, which are extrapolated from a Gaussian smearing of 0.2 eV. Each energy had a search for lower electronic states. rev-vdW-DF2's also tested for a magnet, and the other methods have spin only where it found one. But r²SCAN+rVV10, which favours magnets, was tried with spin on this layer in any case. In a bond or a structure the slab's atoms are marked (s) and the layer's (l), and z is from the slab's highest atom under the layer alone. Atoms count as bonded within 1.22 times the sum of their covalent radii plus 0.1 Å, and hollows of different stacking aren't told apart. Wavenumbers are with the slab held still, so by the reduced mass the stretch of a bond to one of its atoms is too low, by up to about half where that atom is much the lighter. The layer is held still too, so the stretch of a heavy atom's bond to one of its light atoms can be several times too low. The layer serves as the surface. Its atoms stay near their places in the lowest arrangement found in which all touch the slab, and none of the slab's moves by over about 1.8 Å. Each energy is taken against that layer alone. Whatever the equation names is added to the whole layer. Whether such a layer would form, or last at a process's temperature, isn't tested here.", "the_layer_alone_in_rev-vdW-DF2": {"copies_by_their_bonds": {"Ni to 3 Ni and 4 Si": 9, "Ni to 1 Ni and 3 Si": 9}, "contacts_of_bonding_length_between_copies": {"Ni–Ni": 27}, "it_rebuilds_the_face": "It moves atoms of the slab by up to about 1.4 Å."}, "known_errors": ["Against 9 binding energies of H, O and small molecules on Ru, Rh and Ir, derived from measurements, the mean absolute error was 0.33 eV (29% of the mean size) in rev-vdW-DF2, 0.49 (43%) in r²SCAN+rVV10, 0.33 (29%) in optB88-vdW and 0.29 (25%) in RPBE. In rev-vdW-DF2, all of them were too strong. RPBE's error is mostly that of NH₃ and two alkanes, which it binds too weakly or not at all. In rev-vdW-DF2, 7 differences between them of over 0.2 eV (0.61 on average) were 25% off, and 100% had the right sign. So rev-vdW-DF2 missed our pass mark (0.2 eV and 25%, with differences under 50% off and 85% right in sign). Trends between faces are barely tested. No measured case had a halogen, a precursor or a large ligand, or was on Mo or a compound.", "That check is of clean faces. Among spectators only two values were checked, water's binding among O on Ru and CO's barrier to burning among O on Rh (with 0.44 of a layer, against the measured 0.5), and the mean absolute error was 0.18 eV (20% of the mean size) in rev-vdW-DF2, 0.33 (37%) in r²SCAN+rVV10, 0.18 (21%) in optB88-vdW and 0.27 (30%) in RPBE. These are too few for a pass.", "A lower arrangement may exist. A fragment that is no step's reactant has seldom had such a start.", "Of 161 random states and tops on covered faces, a search twice as long from another seed found one lower by over 0.1 eV for 29 (18%), by 1.12 eV at most, and only a higher one for 25. It found one for 1 of the 2 that had none.", "In 14 random cases with no spin in the narrower cells, VASP's r²SCAN+rVV10 gave the saddles' heights over their two ends within 0.008 eV of this program's on average (1.0% of their mean size), and 0.04 eV at worst."], "search": "The learned potential PET-MAD relaxed 32 starts. Another learned potential relaxed the lowest again, with more starts. DFT relaxed 2 of the proposed structures.", "reaction": "I(g) → I*", "its_energy_eV": {"covered": {"rev-vdW-DF2": -2.9, "r²SCAN+rVV10": -2.98, "optB88-vdW": -2.85, "RPBE": -2.31, "range": "0.67 eV, 24% of their mean size (0.13 eV without RPBE)", "signs": "agree"}, "clean": {"rev-vdW-DF2": -2.51, "r²SCAN+rVV10": -2.59, "optB88-vdW": -2.53, "RPBE": -2.07}}, "rise_from_the_clean_face_eV": {"rev-vdW-DF2": -0.39, "r²SCAN+rVV10": -0.4, "optB88-vdW": -0.32, "RPBE": -0.25, "range": "0.15 eV, 44% of their mean size (0.08 eV without RPBE)", "signs": "agree"}, "in_rev-vdW-DF2": {"bonded": "I to 3 Ni and 1 Si", "bonded_on_the_clean_face": "I to 1 Si", "bonds_to_the_slab_Å": {"I1–Ni(l)": [2.69, 2.69, 2.7], "I1–Si(s)": [3.09]}, "bader_charge_e": -0.23, "work_function_eV": {"the_layer_alone": 4.96, "with_it": 4.9}, "wavenumbers_cm-1": "56 58 102", "structure_Å": "I1 0.00 0.00 2.39; Si(s) -0.01 0.00 -0.71; Ni(l) -1.76 1.01 0.61; Ni(l) 1.74 1.02 0.61; Ni(l) -0.01 -2.02 0.61"}, "run_times": ["a search for a fragment's layers with the learned potential PET-MAD (135 atoms): 3,081 s on 16 vCPUs (AMD EPYC).", "anneals by molecular dynamics, and relaxations with a learned potential, and not DFT (126 atoms): 50 s on one shared H100.", "relaxations with a learned potential, and not DFT, 2 runs (126 to 127 atoms): 1 to 6 s each on one shared H100.", "rev-vdW-DF2 relaxation of a slab in our DFT code, 5 runs (126 to 127 atoms): 126 to 209 s each on 16 vCPUs (AMD EPYC).", "rev-vdW-DF2 single point on a slab in our DFT code, with a search for lower electronic states, 4 runs (126 to 127 atoms): 46 to 920 s each on 16 vCPUs (AMD EPYC, Intel Xeon).", "a search for a fragment's poses with the learned potential PET-MAD (127 atoms): 86 s on 16 vCPUs (AMD EPYC).", "r²SCAN+rVV10 single point on a slab in our DFT code, with a search for lower electronic states, 2 runs (126 to 127 atoms): 280 to 357 s each on 16 vCPUs (AMD EPYC, Intel Xeon).", "optB88-vdW single point on a slab in our DFT code, with a search for lower electronic states, 2 runs (126 to 127 atoms): 78 to 203 s each on 16 vCPUs (AMD EPYC, Intel Xeon).", "RPBE single point on a slab in our DFT code, with a search for lower electronic states, 2 runs (126 to 127 atoms): 69 to 196 s each on 16 vCPUs (AMD EPYC, Intel Xeon).", "r²SCAN+rVV10 single point on a slab in our DFT code, with a search for lower electronic states, 2 runs (126 to 127 atoms): 407 to 556 s each on 32 vCPUs (AMD EPYC, Intel Xeon).", "rev-vdW-DF2 force constants of an adsorbate by finite differences in our DFT code (127 atoms): 192 s on 16 vCPUs (Intel Xeon)."]}